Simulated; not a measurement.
{"material": "amorphous SiO₂/largely crystalline HfO₂ with an oxide layer of 75% La and 25% Dy", "family": "dipole layers between amorphous silica and largely crystalline hafnia", "design": {"dopant": "La", "codopant": "Dy", "share": 25}, "added_cations_1e14_per_cm2": {"Dy": 1.81, "La": 5.44}, "method": "Learned potentials made this structure. NEP89 quenched the two films, and PET-MAD relaxed them, and then, with every mass set to 25 u, melted the middle of the stack at 5000 K, held it at 3200 K for 4.5 ps, cooled it to 1400 K in 9 ps and then to 100 K, and relaxed it. r²SCAN in our DFT code at 500 eV (PAW, Γ point, dipole correction) then relaxed it for up to 12 steps, towards 0.12 eV/Å. Atoms tagged 0 stayed where the potentials put them, and those tagged 2 moved as one body. The undoped stacks' and crystalline oxides' values were calculated beforehand in our DFT code, with the same PAW files. A threshold shift is the vacuum step of a blank, which is the same stack with a layer of HfO₂, less this stack's. The learned potential is poor for open 4f shells, so it melted Y in place of Dy, and only the DFT relaxation tells the two apart. There Dy is trivalent, with its 4f electrons held in the core, so their levels are left out of the gap.", "check_against_measurements": "This method missed its check: for six elements, differences between mean shifts were 0.32 V off, where 0.25 was allowed and predicting no change gives 0.44. That supports a large change's direction, and not its size. The other quantities are unchecked. Measured with Dy alone, in other stacks: about −0.25 V from a 1 nm cap, of which an unknown share reached the interface (Van Elshocht et al., Journal of Vacuum Science and Technology B 27, 209, 2009).", "limits": "There is no silicon channel, gate metal or fixed charge, and the layer was put at the interface by hand. The potentials have no explicit long-range electrostatics. PET-MAD's energies favour large dipoles more than r²SCAN's do, so it probably exaggerates differences between layers. The slab's free faces can set its gap. The melt's height is fixed by an assumed volume for each oxide, which the added thickness mostly repeats.", "note": "This is one small glass. Its step scatters from glass to glass by 0.6 to 1.2 V, depending on the layer, so only the mean of many is a prediction. A state's shares are as our DFT code divides it among the atoms, and another division would give other shares.", "caution": "Some of these results are doubtful; see the notes after them.", "zero_of_the_shifts": "The blank only adds HfO₂ to HfO₂, which should shift nothing, yet its vacuum step lies 0.26 ± 0.05 V from that of the stack with no layer, for an unknown cause. So the zero of these shifts is unsure by about that much, and those from the blank were mostly more negative than the measured ones.", "threshold_shift_of_all_cells_V": {"mean": -0.62, "standard_error": 0.06, "cells": 127, "mean_from_the_stack_with_no_layer": -0.359}, "r2SCAN": {"vacuum_step_hafnia_less_silica_eV": -1.252, "slab_gap_eV": 3.831, "highest_filled_state_shares": {"Si": 0.04, "O": 0.95, "Hf": 0.0, "La": 0.01, "Dy": 0.0}, "lowest_empty_state_shares": {"Si": 0.0, "O": 0.04, "Hf": 0.0, "La": 0.96, "Dy": 0.0}, "threshold_shift_V": -0.83, "largest_force_left_eV_per_angstrom": 0.943, "dopants": {"Dy": {"effective_coordination_number": 5.38, "oxygen_bond_angstrom": 2.272, "share_of_its_oxygens_on_Si": 0.58, "share_of_its_oxygens_on_Hf": 0.58}, "La": {"effective_coordination_number": 4.6, "oxygen_bond_angstrom": 2.384, "share_of_its_oxygens_on_Si": 0.76, "share_of_its_oxygens_on_Hf": 0.36}}, "Si_O_Si_bridges": 36, "oxygens_on_one_Si": 24, "O_O_bonds": 0}, "structure_from_the_learned_potentials": {"cell_angstrom": [10.5, 10.5, 30.0], "elements": "Si Si Si O O Si O Si O O O O O Si O Si O Si O O O Si O O Si O O O O O Si Si Si O Si Si O Si O O O O Si O Si O O O O O Si Si O O O Si Si O O O Si O O Si O O O O O O O O Hf O O O Hf O O O O O O O O O O O Hf Hf O O O O Hf O Hf Hf Hf Hf Hf O O O O Hf O Hf O Hf Hf O O O O Hf O O Hf O Hf Hf Hf O O Hf Hf O Hf Hf O O O O Hf O O O O O O O O O La O Dy O O La O La O O O O O O La La O O Dy La", "tags": "10000010011110101010001000001111110011000001101000111111111011110110100012221221221222211111122111212121121212221121112221122111221221211122122111111111111111111111", "positions_angstrom": [[3.26, 5.281, 11.524], [4.351, 6.326, 9.068], [2.448, 8.462, 8.22], [2.838, 4.144, 6.379], [7.627, 9.33, 5.522], [5.653, 1.527, 7.969], [4.936, 0.943, 9.31], [7.677, 0.293, 6.216], [6.146, 0.677, 6.65], [0.038, 9.845, 15.592], [8.378, 7.662, 12.456], [4.011, 6.488, 10.618], [2.399, 6.352, 12.4], [7.079, 5.138, 6.322], [7.506, 9.849, 11.297], [1.261, 4.443, 6.629], [2.392, 4.558, 20.716], [0.442, 7.311, 6.57], [3.071, 0.051, 11.016], [1.574, 8.473, 6.836], [0.241, 3.421, 5.828], [9.214, 2.897, 6.144], [10.025, 3.477, 13.633], [8.537, 1.519, 5.485], [8.112, 7.9, 6.152], [5.745, 7.101, 8.91], [7.882, 7.853, 7.773], [10.353, 6.924, 8.021], [2.477, 4.403, 10.416], [10.134, 10.268, 11.93], [10.491, 7.615, 9.529], [9.077, 10.107, 10.752], [8.774, 6.415, 11.503], [10.252, 6.584, 10.807], [7.291, 6.694, 8.762], [4.309, 4.074, 7.058], [7.086, 9.786, 13.774], [7.153, 8.752, 12.518], [3.362, 9.729, 8.568], [4.557, 2.524, 7.37], [8.149, 4.062, 5.76], [8.451, 0.153, 7.634], [8.473, 1.536, 8.502], [9.465, 8.84, 9.783], [3.33, 0.617, 9.532], [7.405, 5.312, 7.914], [1.504, 8.235, 9.568], [3.285, 7.091, 8.134], [7.002, 2.208, 8.572], [9.685, 7.836, 5.717], [10.131, 8.31, 15.951], [8.496, 3.571, 13.128], [7.798, 6.43, 10.23], [2.594, 1.305, 14.02], [0.487, 2.844, 10.612], [3.693, 0.317, 14.657], [1.998, 3.166, 16.937], [8.994, 0.993, 9.913], [3.273, 10.018, 16.042], [4.376, 4.826, 8.492], [3.867, 5.099, 16.124], [8.426, 5.07, 12.345], [5.197, 1.082, 14.981], [1.536, 3.382, 9.547], [0.984, 4.418, 8.249], [2.435, 1.965, 9.135], [4.389, 4.425, 12.26], [9.368, 2.627, 7.742], [8.662, 8.198, 16.807], [7.318, 6.586, 5.587], [1.026, 5.926, 5.992], [5.529, 4.662, 6.132], [1.345, 10.237, 20.358], [3.789, 6.452, 22.692], [6.276, 1.206, 24.451], [3.789, 9.952, 22.694], [6.116, 2.929, 20.396], [6.319, 6.453, 22.494], [1.072, 6.448, 22.515], [5.144, 1.191, 20.888], [6.275, 4.704, 24.449], [3.477, 1.199, 24.512], [10.326, 1.159, 20.826], [8.716, 8.2, 24.515], [1.031, 4.699, 24.472], [6.276, 8.209, 24.444], [9.046, 2.946, 22.7], [3.325, 5.901, 17.398], [6.505, 6.339, 20.373], [9.627, 8.188, 18.811], [10.498, 6.233, 18.865], [10.34, 4.673, 20.879], [5.556, 9.968, 18.461], [6.318, 9.959, 22.49], [2.328, 6.45, 24.095], [3.442, 5.684, 14.715], [3.756, 4.889, 19.185], [1.244, 6.281, 20.467], [10.163, 1.197, 22.995], [9.032, 1.089, 18.898], [7.569, 9.951, 24.079], [3.551, 3.47, 16.338], [1.073, 9.951, 22.514], [7.577, 4.499, 20.315], [2.996, 6.811, 19.762], [2.328, 2.948, 24.094], [2.173, 3.595, 18.523], [10.16, 4.697, 22.997], [5.088, 4.779, 20.883], [7.569, 6.45, 24.082], [2.328, 9.95, 24.095], [9.045, 9.948, 22.698], [8.23, 9.601, 19.493], [5.546, 8.216, 20.663], [6.32, 2.949, 22.492], [1.155, 2.942, 20.324], [7.91, 1.198, 17.239], [5.171, 3.333, 18.687], [7.568, 2.947, 24.081], [3.476, 8.2, 24.511], [4.907, 4.702, 22.976], [7.042, 6.424, 16.862], [9.105, 4.75, 19.043], [1.073, 2.944, 22.513], [3.791, 2.951, 22.696], [1.532, 10.157, 17.023], [6.354, 10.124, 20.221], [7.416, 6.518, 15.002], [4.906, 8.204, 22.973], [4.908, 1.202, 22.975], [2.482, 9.532, 18.808], [1.032, 8.201, 24.472], [8.715, 4.697, 24.513], [10.363, 7.201, 14.854], [10.162, 8.2, 22.997], [8.037, 6.826, 19.078], [7.497, 1.523, 20.059], [0.058, 10.239, 18.661], [1.032, 1.201, 24.472], [8.718, 1.196, 24.514], [9.99, 2.92, 18.906], [9.046, 6.449, 22.703], [3.475, 4.701, 24.51], [7.914, 4.586, 17.42], [5.837, 5.721, 13.666], [7.154, 3.523, 14.122], [4.205, 8.139, 18.381], [5.525, 5.072, 16.094], [5.48, 6.17, 18.728], [6.702, 9.813, 16.224], [8.149, 2.274, 12.214], [0.758, 1.603, 12.54], [1.553, 1.623, 16.965], [2.355, 1.379, 20.389], [5.68, 7.9, 16.716], [4.052, 9.667, 13.563], [0.212, 8.216, 20.656], [1.067, 4.165, 16.123], [6.312, 2.892, 16.589], [6.256, 1.32, 12.766], [0.619, 8.161, 17.283], [5.755, 7.952, 12.292], [3.54, 8.499, 11.918], [1.016, 5.414, 14.256]]}, "structure_after_r2SCAN": {"cell_angstrom": [10.5, 10.5, 30.0], "elements": "Si Si Si O O Si O Si O O O O O Si O Si O Si O O O Si O O Si O O O O O Si Si Si O Si Si O Si O O O O Si O Si O O O O O Si Si O O O Si Si O O O Si O O Si O O O O O O O O Hf O O O Hf O O O O O O O O O O O Hf Hf O O O O Hf O Hf Hf Hf Hf Hf O O O O Hf O Hf O Hf Hf O O O O Hf O O Hf O Hf Hf Hf O O Hf Hf O Hf Hf O O O O Hf O O O O O O O O O La O Dy O O La O La O O O O O O La La O O Dy La", "tags": "10000010011110101010001000001111110011000001101000111111111011110110100012221221221222211111122111212121121212221121112221122111221221211122122111111111111111111111", "positions_angstrom": [[3.239, 5.146, 11.48], [4.351, 6.326, 9.068], [2.448, 8.462, 8.22], [2.838, 4.144, 6.379], [7.627, 9.33, 5.522], [5.653, 1.527, 7.969], [4.928, 0.983, 9.337], [7.677, 0.293, 6.216], [6.146, 0.677, 6.65], [-0.062, 10.96, 15.09], [8.286, 7.972, 12.238], [4.011, 6.433, 10.653], [2.068, 6.044, 12.141], [7.079, 5.138, 6.322], [7.424, 10.025, 11.021], [1.261, 4.443, 6.629], [2.338, 5.974, 20.326], [0.442, 7.311, 6.57], [3.2, -0.03, 11.035], [1.574, 8.473, 6.836], [0.241, 3.421, 5.828], [9.214, 2.897, 6.144], [9.853, 3.655, 13.751], [8.537, 1.519, 5.485], [8.112, 7.9, 6.152], [5.745, 7.101, 8.91], [7.882, 7.853, 7.773], [10.353, 6.924, 8.021], [2.716, 4.152, 10.325], [9.998, 10.337, 11.952], [10.486, 7.721, 9.473], [9.064, 10.196, 10.682], [8.744, 6.653, 11.439], [10.213, 6.756, 10.777], [7.291, 6.694, 8.762], [4.309, 4.074, 7.058], [7.003, 10.244, 13.485], [7.081, 9.092, 12.356], [3.362, 9.729, 8.568], [4.557, 2.524, 7.37], [8.149, 4.062, 5.76], [8.451, 0.153, 7.634], [8.473, 1.536, 8.502], [9.476, 8.963, 9.68], [3.322, 0.571, 9.549], [7.405, 5.312, 7.914], [1.504, 8.281, 9.557], [3.285, 7.091, 8.134], [7.002, 2.208, 8.572], [9.685, 7.836, 5.717], [10.172, 9.403, 15.549], [8.35, 3.899, 13.232], [7.733, 6.365, 10.236], [2.312, 1.53, 14.115], [0.471, 2.937, 10.682], [3.649, 0.716, 14.526], [1.942, 4.479, 16.594], [9.071, 1.116, 9.905], [3.264, 10.605, 16.013], [4.376, 4.826, 8.492], [3.799, 6.483, 15.596], [8.552, 5.421, 12.464], [5.07, 1.583, 14.562], [1.523, 3.315, 9.559], [0.984, 4.418, 8.249], [2.341, 1.841, 9.135], [4.42, 4.489, 12.366], [9.368, 2.627, 7.742], [8.675, 9.222, 16.362], [7.318, 6.586, 5.587], [1.026, 5.926, 5.992], [5.529, 4.662, 6.132], [1.284, 11.609, 19.957], [3.769, 7.849, 22.332], [6.256, 2.603, 24.091], [3.769, 11.348, 22.333], [6.026, 4.334, 20.058], [6.298, 7.849, 22.134], [1.051, 7.845, 22.155], [5.114, 2.559, 20.531], [6.255, 6.1, 24.088], [3.456, 2.595, 24.152], [10.256, 2.515, 20.438], [8.696, 9.597, 24.154], [1.01, 6.096, 24.111], [6.256, 9.606, 24.084], [9.025, 4.342, 22.34], [3.279, 7.26, 16.901], [6.413, 7.745, 20.001], [9.576, 9.521, 18.43], [10.44, 7.579, 18.514], [10.296, 6.055, 20.533], [5.494, 11.291, 18.038], [6.298, 11.356, 22.13], [2.307, 7.846, 23.734], [3.547, 7.124, 14.15], [3.692, 6.324, 18.777], [1.197, 7.682, 20.092], [10.143, 2.594, 22.634], [9.02, 2.469, 18.514], [7.548, 11.347, 23.719], [3.361, 4.869, 15.794], [1.052, 11.347, 22.154], [7.496, 5.872, 20.022], [2.884, 8.218, 19.281], [2.307, 4.345, 23.734], [2.168, 4.945, 18.151], [10.14, 6.094, 22.637], [4.998, 6.197, 20.518], [7.548, 7.847, 23.721], [2.307, 11.346, 23.735], [9.025, 11.345, 22.338], [8.161, 10.979, 19.036], [5.546, 9.617, 20.383], [6.3, 4.345, 22.132], [1.132, 4.336, 19.951], [8.006, 2.527, 16.812], [5.034, 4.714, 18.369], [7.548, 4.343, 23.72], [3.456, 9.596, 24.151], [4.887, 6.099, 22.615], [7.003, 7.608, 16.398], [9.031, 6.113, 18.768], [1.053, 4.34, 22.152], [3.771, 4.348, 22.336], [1.465, 11.432, 16.588], [6.276, 11.489, 19.794], [7.443, 7.362, 14.58], [4.886, 9.6, 22.613], [4.888, 2.598, 22.614], [2.394, 10.921, 18.442], [1.012, 9.598, 24.112], [8.694, 6.093, 24.152], [10.511, 8.238, 14.534], [10.141, 9.596, 22.636], [8.013, 8.175, 18.806], [7.354, 2.97, 19.463], [0.008, 11.582, 18.199], [1.012, 2.598, 24.111], [8.698, 2.593, 24.153], [9.968, 4.31, 18.562], [9.026, 7.846, 22.342], [3.454, 6.098, 24.149], [7.798, 5.825, 17.186], [5.962, 6.154, 13.314], [7.145, 4.261, 14.292], [4.046, 9.486, 17.726], [5.447, 6.264, 15.75], [5.392, 7.572, 18.354], [6.933, 11.021, 15.891], [7.742, 2.699, 12.288], [0.406, 1.756, 12.772], [1.662, 2.889, 16.645], [2.284, 2.759, 20.049], [5.798, 9.174, 16.294], [3.937, 9.984, 13.541], [0.148, 9.608, 20.276], [0.781, 5.367, 15.914], [6.261, 4.081, 16.478], [5.849, 1.532, 12.242], [0.584, 9.458, 16.929], [5.663, 8.31, 12.151], [3.441, 8.519, 12.172], [0.553, 6.112, 13.902]]}, "notes_on_the_results": {"known_limit": "Where our DFT code holds a lanthanide's 4f shell in the core, it uses pslibrary's PAW files with an added f projector. That projector was set by agreement with VASP, so a repeat in VASP isn't wholly independent. "}, "run_times": ["melt and quench of 2 cells with the learned potential PET-MAD, 64 runs (164 atoms): 2,838 to 6,521 s each on 4 vCPUs (AMD EPYC, Intel Xeon).", "r²SCAN relaxation in our DFT code, 127 runs (164 atoms): 148 to 838 s each on 16 vCPUs (AMD EPYC, Intel Xeon).", "HSE06 single point in our DFT code, 4 runs (164 atoms): 502 to 893 s each on 16 vCPUs (AMD EPYC, Intel Xeon)."]}